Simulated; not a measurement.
{"formula": "HfNiRhPt", "space_group": "Pmmm", "property": "electric field gradients and quadrupole couplings", "method": {"name": "r²SCAN", "program": "our DFT code", "known_error": "These runs use our DFT code's usual PAW data, as the ground state did."}, "notes": ["The gradients are for atoms at rest. Vzz is the tensor's principal value of largest size. A coupling is the size of eQVzz/h, for the isotope's tabulated quadrupole moment Q (Stone, IAEA, INDC(NDS)-0833, 2021).", "Spin–orbit coupling is left out, which can move the gradients at and beside Hf and Pt. In our tests it moved some heavy elements' by next to nothing, and Bi's in Bi₂Se₃ by over half.", "We haven't compared a gradient at Pt with measurement, so the known error doesn't cover it.", "The gradients are those of the magnetic state, whose order, uneven filling of the orbitals or slight distortion can give a site a gradient or an asymmetry that the structure's symmetry forbids. Where it makes a site's atoms differ, the largest is given. An NQR line leaves out the hyperfine field of that order, which would split it.", "The remaining notes are on the crystal's structure and ground state.", "r²SCAN can give a metal moments that are too large, or that the real one lacks, and can choose the wrong order."], "caution": "Some of these results are doubtful; see the notes after them.", "structure": {"cell": {"a": 3.793, "b": 3.856, "c": 4.007}, "sites": [["Hf", "1a", 0, 0, 0], ["Ni", "1g", 0, 0.5, 0.5], ["Rh", "1f", 0.5, 0.5, 0], ["Pt", "1d", 0.5, 0, 0.5]], "relaxed_in": "r²SCAN", "starting_structure": "a calculated one from the Alexandria database"}, "values": {"sites": {"Hf": {"Vzz_1e21_V_per_m2": -4.31, "asymmetry": 0.72, "isotope": "177Hf", "quadrupole_coupling_size_MHz": 351, "highest_NQR_line_MHz": 71.0}, "Ni": {"Vzz_1e21_V_per_m2": -1.32, "asymmetry": 0.44, "isotope": "61Ni", "quadrupole_coupling_size_MHz": 5.17, "highest_NQR_line_MHz": 2.67}, "Rh": {"Vzz_1e21_V_per_m2": -6.36, "asymmetry": 0.61}, "Pt": {"Vzz_1e21_V_per_m2": 12.5, "asymmetry": 0.72, "Vzz_axis": "along a"}}}, "ground_state": {"method": "r²SCAN", "program": "our DFT code", "energy_above_hull_meV_per_atom": 0, "magnetic_order": "ferromagnetic"}, "notes_on_the_results": {"notes": ["By Löwdin's projections in our DFT code, Pt's d orbitals hold 8.93 electrons, and dxy + dx²−y² − (dxz + dyz)/2 − dz² is −0.01, with z along the axis of Vzz. These counts move charge from anions to cations, so they compare only between sites with like neighbours, and to about 0.03 electron. A positive imbalance makes Vzz more positive, but uneven p orbitals, which aren't counted, often outweigh it.", "The gradient at Pt is what is left of large parts that cancel.", "The gradient at Ni is less sure than the known error says. In our repeats of gradients over 0.3 × 10²¹ V/m² that passed our other checks, our DFT code's and VASP's sizes differed by over a quarter at 17 of 48 sites of Ni, against 4% of the sites of most other elements.", "At Hf, Ni and Rh, a coarser mesh of k-points may change the gradient by up to a quarter, or by 0.04 × 10²¹ V/m² where it is small."]}, "run_times": {"this_property": ["Our DFT code, r²SCAN single point with electric field gradients (4 atoms, 16,758 k-points, spin-polarised): 3.6 min on 16 vCPUs (Intel Xeon).", "Our DFT code, r²SCAN single point with electric field gradients on a coarser k-mesh as a check (4 atoms, 6,720 k-points, spin-polarised): 83 s on 16 vCPUs (Intel Xeon).", "Our DFT code, r²SCAN single point (4 atoms, 3,456 k-points, spin-polarised): 49 s on 16 vCPUs (AMD EPYC).", "Together these used 93 vCPU-minutes."]}}